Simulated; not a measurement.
{"formula": "CuHg2GaS4", "space_group": "I-4", "property": "point defect", "of": {"defect": "Cu vacancy"}, "method": {"name": "DD-RSH-CAM supercell at one k-point, with the atoms held where r²SCAN left them after a search in PBEsol, and corrected for its size", "program": "VASP 6.6.1, with our DFT code for the band gap and the permittivities, and pydefect 0.10.1 for the correction", "known_error": "This sort of defect wasn't checked systematically, but donors' levels deeper than 0.1 eV were 0.4 eV from measured ones on average, and anion vacancies' 0.2 eV."}, "notes": ["Those differ slightly, which adds to the error of any difference between the runs, and can by itself fail a check.", "The remaining notes are on the crystal's structure and ground state.", "r²SCAN puts Cu's and Ag's filled d levels too high, so such a compound's gap is typically 0.6 to 1.1 eV too narrow, and can close."], "caution": "Some of these results are doubtful; see the notes after them.", "structure": {"cell": {"a": 5.661, "c": 10.972}, "sites": [["Cu", "2a", 0, 0, 0], ["Hg", "2b", 0, 0, 0.5], ["Hg", "2c", 0, 0.5, 0.25], ["Ga", "2d", 0, 0.5, 0.75], ["S", "8g", 0.2075, 0.2506, 0.8758]], "relaxed_in": "r²SCAN", "starting_structure": "a calculated one from the Alexandria database"}, "values": {"host_band_gap_eV": 1.27, "stable_charges": [0, -1], "transition_levels": [{"charges": "0/-1", "above_valence_band_eV": 0.77, "below_conduction_band_eV": 0.5}]}, "ground_state": {"method": "r²SCAN", "program": "our DFT code", "energy_above_hull_meV_per_atom": 17, "magnetic_order": "none"}, "notes_on_the_results": {"notes": ["Charges from +1 to −1 were calculated, in a supercell of 48 atoms whose images lie 10.5 Å apart. There, at one mean-value k-point, away from Γ, VASP relaxed seven defect structures with PBEsol, and then, with r²SCAN, the best at each charge that the defect held. A relaxation stops, often at its first step in the second functional, once it is predicted to gain under 4 meV more in the first or 8 meV in the second, and that gain is counted. One that runs out of steps may have up to 50 meV left. The size correction (after Kumagai and Oba) uses a static permittivity of 16 to 21 by axis, from our DFT code's perturbation theory with r²SCAN. That functional gives this crystal a direct gap of only 0.18 eV, so the permittivity is a rough one, from a coarse k-mesh that avoids the points of high symmetry.", "VASP then ran DD-RSH-CAM on three of the defect's structures and on the perfect cell, with the atoms held. Those are the states that were stable in r²SCAN or might become so, and the hybrid hasn't tested any other charge. The valence-band top is the perfect cell's highest level, moved by r²SCAN's step from its k-point to the true top, and the gap of 1.3 eV is DD-RSH-CAM's by our DFT code. These values leave out spin–orbit coupling, which narrows the ground state's gap by 0.04 eV. DD-RSH-CAM's share of exact exchange falls from 100% at short range to 9% at long range, which is the inverse of the crystal's electronic permittivity, and is half way between at 0.4 Å. In our tests DD-RSH-CAM gives Cu₂O its measured gap, but makes those of CuCl, CuBr and CuI 0.5 to 0.8 eV too wide.", "As the Fermi level rises through the gap, the defect's charge goes from 0 to −1. (0/−1) lies 0.77 eV above the valence-band top and 0.50 eV below the conduction-band bottom. No positive state was found to be stable in the gap (though the crossing (+1/0) lies only 0.42 eV inside the valence band).", "Counting from the valence-band top, the study from r²SCAN's energies, in HSE06's gap of 1.0 eV, has (0/−1) shallow, about 0.024 eV from the valence-band top by a hydrogen-like model.", "At a charge of −1, its 4 nearest S (at first 2.29 Å away) move about 0.05 Å inwards. At a charge of 0, with one unpaired electron and 89% of the atoms' spin on one Cu, its 4 nearest S (at first 2.29 Å away) move about 0.05 Å inwards.", "At a charge of +1, DD-RSH-CAM leaves a force of 0.8 eV/Å, net of any in the perfect cell, on an atom of a localised state that misses being stable by 0.42 eV, so that state might gain up to some tenths of an eV by relaxing."]}, "run_times": {"this_property": ["Our DFT code, r²SCAN DFPT permittivity and Born charges with their ground state (8 atoms, 245 k-points, 14×14×14 k-mesh for the density and further k-points of its own for the field's response): 2.5 min on 16 vCPUs (AMD EPYC).", "Our DFT code, RPA@r²SCAN dielectric matrix at one q-point with its ground state (8 atoms, 4 k-points, 734 empty bands, 150 eV screening cutoff): 12 s on 16 vCPUs (AMD EPYC).", "Our DFT code, DD-RSH-CAM single point (8 atoms, 5×5×5 k-mesh): 1.8 min on 16 vCPUs (AMD EPYC).", "Our DFT code, r²SCAN single point (8 atoms, 4×4×4 k-mesh): 7 s on 4 vCPUs (AMD EPYC).", "Our DFT code, HSE06 single point, 2 runs (8 atoms, 5×5×5 k-mesh): 52 to 75 s each on 16 vCPUs (AMD EPYC).", "Our DFT code, HSE06 single point with band energies (8 atoms, 5×5×5 k-mesh, bands at 3 k-points): 89 s on 16 vCPUs (AMD EPYC).", "Our DFT code, r²SCAN single point with band energies (8 atoms, 5×5×5 k-mesh, bands at 4 k-points): 8 s on 4 vCPUs (AMD EPYC).", "Our DFT code, r²SCAN DFPT permittivity and Born charges with their ground state (8 atoms, 4×4×4 k-mesh): 1.9 min on 16 vCPUs (AMD EPYC).", "Our DFT code, r²SCAN DFPT Γ-point phonons with their ground state (8 atoms, 4×4×4 k-mesh): 7.2 min on 16 vCPUs (AMD EPYC).", "pydefect, finite-size charge corrections, 8 runs: 2 to 3 s each on 4 vCPUs (Intel Xeon), summing to 18 s.", "Its runs, timed or not, include those on the perfect crystal, and the semilocal search for the defect's structures."]}}